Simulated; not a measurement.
{"formula": "CsAg2MnCl6", "space_group": "P-1", "property": "Bader charges", "method": {"name": "r²SCAN+U+rVV10 (U = 1.7 eV on Mn), with Bader's analysis of the density", "program": "our DFT code", "known_error": "In our tests on over 100 crystals, our DFT code's and VASP's mean charges of an element differed by 0.01 e in the median, and by about 0.3 e at most, in perchlorates, where our DFT code's match a calculation with all the electrons."}, "notes": ["A Bader charge is not an oxidation state: in a salt it's usually smaller, and in an alloy it also counts how the atoms share the space.", "Our own script averages the atoms' charges, and gives any maximum of the density on a bond between two like atoms of a non-metal or metalloid to those atoms.", "Electrons between the atoms, as in an electride, count as an atom's unless the density has a maximum there.", "The remaining notes are on the crystal's structure and ground state.", "r²SCAN+U+rVV10 can choose the wrong magnetic order, or give one to a crystal that really has none."], "caution": "The crystal's structure or ground state is in some doubt; see the notes after the results.", "structure": {"cell": {"a": 6.514, "b": 6.456, "c": 8.947, "alpha": 87.29, "beta": 66.58, "gamma": 62.94}, "sites": [["Cs", "1a", 0, 0, 0], ["Ag", "2i", 0.3353, 0.8211, 0.4974], ["Mn", "1g", 0, 0.5, 0.5], ["Cl", "2i", 0.1711, 0.5683, 0.6901], ["Cl", "2i", 0.1526, 0.7487, 0.3134], ["Cl", "2i", 0.4351, 0.132, 0.3363]], "relaxed_in": "r²SCAN+U+rVV10 (U = 1.7 eV on Mn)", "starting_structure": "a calculated one from the Alexandria database"}, "values": {"mean_charges_e": {"Cs": 0.9, "Ag": 0.74, "Mn": 1.46, "Cl": -0.64}, "mean_basin_volumes_Å3": {"Cs": 38.4, "Ag": 17.8, "Mn": 11.1, "Cl": 29.6}}, "ground_state": {"method": "r²SCAN+U+rVV10", "program": "our DFT code", "energy_above_hull_meV_per_atom": 71, "magnetic_order": "antiferromagnetic"}, "notes_on_the_results": {"notes": ["The basins leave out 13% of the cell, where the density is under 0.001 electrons per bohr³.", "The remaining notes are on the crystal's structure and ground state.", "The crystal's relaxation moved far from the starting structure.", "The crystal comes out as a metal with its U, which suits insulators: a U favours moments, and an order of charges or orbitals that would open a gap can be missed."]}, "run_times": {"this_property": ["Our DFT code, r²SCAN+U+rVV10 single point with Bader charges (20 atoms, 160 k-points, spin-polarised): 2.6 min on 16 vCPUs (Intel Xeon)."]}}